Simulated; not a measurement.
{"material": "amorphous SiO₂/largely crystalline HfO₂ with an oxide layer of 75% V and 25% La", "family": "dipole layers between amorphous silica and largely crystalline hafnia", "design": {"dopant": "La", "codopant": "V", "share": 75}, "added_cations_1e14_per_cm2": {"La": 1.81, "V": 5.44}, "method": "Learned potentials made this structure. NEP89 quenched the two films, and PET-MAD relaxed them, and then, with every mass set to 25 u, melted the middle of the stack at 5000 K, held it at 3200 K for 4.5 ps, cooled it to 1400 K in 9 ps and then to 100 K, and relaxed it. r²SCAN at 500 eV (PAW, Γ point, dipole correction) then relaxed it for up to 12 steps, towards 0.12 eV/Å. Atoms tagged 0 stayed where the potentials put them, and those tagged 2 moved as one body. The undoped stacks' and crystalline oxides' values were calculated beforehand in the DFT code, with the same PAW files. A threshold shift is the vacuum step of a blank, which is the same stack with a layer of HfO₂, less this stack's.", "check_against_measurements": "This method missed its check: for six elements, differences between mean shifts were 0.32 V off, where 0.25 was allowed and predicting no change gives 0.44. That supports a large change's direction, and not its size. The other quantities are unchecked. No measured shift was compared for V.", "limits": "There is no silicon channel, gate metal or fixed charge, and the layer was put at the interface by hand. The potentials have no explicit long-range electrostatics. PET-MAD's energies favour large dipoles more than r²SCAN's do, so it probably exaggerates differences between layers. The slab's free faces can set its gap. The melt's height is fixed by an assumed volume for each oxide, which the added thickness mostly repeats.", "note": "This is one small glass. Its step scatters from glass to glass by 0.6 to 1.2 V, depending on the layer, so only the mean of many is a prediction. A state's shares are as the DFT code divides it among the atoms, and another division would give other shares.", "zero_of_the_shifts": "The blank only adds HfO₂ to HfO₂, which should shift nothing, yet its vacuum step lies 0.26 ± 0.05 V from that of the stack with no layer, for an unknown cause. So the zero of these shifts is unsure by about that much, and those from the blank were mostly more negative than the measured ones.", "threshold_shift_of_all_cells_V": {"mean": -0.343, "standard_error": 0.073, "cells": 127, "mean_from_the_stack_with_no_layer": -0.077}, "r2SCAN": {"vacuum_step_hafnia_less_silica_eV": -1.811, "slab_gap_eV": 2.215, "highest_filled_state_shares": {"Si": 0.0, "O": 0.95, "Hf": 0.04, "V": 0.0, "La": 0.0}, "lowest_empty_state_shares": {"Si": 0.0, "O": 0.24, "Hf": 0.04, "V": 0.71, "La": 0.0}, "threshold_shift_V": 0.285, "largest_force_left_eV_per_angstrom": 0.042, "dopants": {"La": {"effective_coordination_number": 6.04, "oxygen_bond_angstrom": 2.422, "share_of_its_oxygens_on_Si": 0.07, "share_of_its_oxygens_on_Hf": 0.71}, "V": {"effective_coordination_number": 3.94, "oxygen_bond_angstrom": 1.723, "share_of_its_oxygens_on_Si": 0.08, "share_of_its_oxygens_on_Hf": 0.71}}, "Si_O_Si_bridges": 45, "oxygens_on_one_Si": 6, "O_O_bonds": 0}, "structure_from_the_learned_potentials": {"cell_angstrom": [10.5, 10.5, 30.0], "elements": "Si Si O O Si O Si O Si Si O O O O O O Si O O Si O O Si O O O O O Si O O O O Si O O Si Si O O Si O Si Si O O Si Si O O O O O O Si O O O O O O O Si O O Si O Si Si O O Si O O O Hf Hf O Hf Hf O Hf Hf O O O O O O Hf O O O O O O O O O Hf Hf O O O Hf Hf O O O Hf O O O O Hf O Hf O O Hf Hf O Hf Hf Hf Hf O O O O O Hf O Hf O O O O O Hf O O O Hf O V O O O V O O V O O O O O V V O V O La O O O O O La", "tags": "10101111000111100010000110110000000110011110001110101001110001100001000111221222111212212211122122212112111212222121112212112121112222112121112211111111111111111111111111", "positions_angstrom": [[2.812, 2.342, 13.744], [3.743, 7.962, 6.276], [0.617, 8.441, 13.532], [6.683, 7.696, 8.171], [8.086, 3.261, 12.791], [1.27, 7.778, 9.628], [6.487, 1.036, 12.126], [2.725, 5.628, 9.335], [7.82, 4.75, 7.329], [2.595, 2.684, 7.606], [5.491, 1.182, 6.442], [1.744, 10.057, 11.78], [5.364, 5.057, 12.593], [7.883, 1.832, 12.004], [6.202, 0.042, 10.853], [7.615, 5.301, 8.848], [2.109, 6.927, 8.586], [10.08, 1.79, 8.442], [6.362, 6.577, 10.66], [6.416, 6.373, 9.056], [4.412, 10.348, 8.404], [3.906, 3.559, 7.925], [4.159, 0.345, 6.868], [6.358, 0.139, 13.458], [4.126, 9.165, 12.462], [9.396, 4.462, 7.166], [0.794, 3.719, 19.304], [3.82, 0.712, 10.611], [6.806, 7.455, 6.559], [1.114, 6.364, 7.454], [6.284, 1.548, 8.939], [2.072, 2.208, 9.042], [2.573, 7.153, 5.424], [4.028, 4.717, 9.046], [5.128, 5.672, 8.393], [0.374, 1.874, 10.972], [0.037, 8.814, 9.469], [6.64, 1.864, 7.374], [7.368, 5.939, 6.304], [3.279, 3.543, 12.774], [0.019, 1.808, 12.558], [9.674, 3.103, 13.04], [0.304, 9.476, 12.312], [9.496, 8.738, 6.631], [3.752, 9.564, 5.976], [1.523, 3.654, 6.932], [3.295, 10.434, 11.932], [0.734, 1.381, 9.484], [4.457, 3.998, 10.404], [0.493, 5.216, 5.236], [5.506, 2.361, 12.096], [6.892, 3.44, 7.096], [1.291, 1.983, 13.523], [9.544, 8.254, 8.192], [1.056, 6.641, 5.862], [7.776, 4.564, 11.876], [9.974, 8.873, 11.014], [0.743, 10.264, 9.228], [3.296, 7.754, 7.84], [2.926, 1.389, 6.715], [8.011, 1.134, 6.976], [9.998, 0.284, 12.855], [4.67, 3.734, 11.974], [10.473, 7.84, 5.679], [5.292, 7.533, 5.944], [9.605, 1.288, 6.948], [10.063, 10.273, 6.566], [5.184, 0.543, 9.674], [0.107, 3.94, 6.228], [7.954, 8.522, 6.089], [10.096, 2.412, 5.84], [6.724, 5.812, 12.069], [3.096, 2.068, 20.447], [8.52, 9.17, 20.818], [1.834, 3.976, 22.947], [8.553, 0.474, 24.329], [7.06, 5.824, 19.491], [4.552, 7.48, 22.753], [3.307, 0.477, 24.338], [5.968, 2.226, 23.228], [7.919, 0.517, 19.56], [1.774, 5.642, 19.281], [4.78, 9.725, 14.263], [9.804, 3.979, 22.742], [3.23, 9.31, 20.233], [9.803, 0.477, 22.746], [4.603, 2.23, 24.705], [2.812, 9.85, 14.893], [4.552, 0.48, 22.75], [0.72, 5.727, 23.228], [2.509, 2.053, 17.711], [5.341, 8.141, 15.39], [8.465, 5.741, 20.968], [9.801, 7.478, 22.743], [1.833, 7.478, 22.948], [9.665, 9.586, 18.52], [9.851, 2.229, 24.703], [7.411, 9.228, 24.752], [7.41, 5.722, 24.757], [6.906, 2.238, 19.18], [5.967, 9.227, 23.23], [6.258, 5.806, 16.515], [5.128, 3.153, 16.792], [2.16, 2.227, 24.764], [9.69, 7.439, 20.665], [9.827, 0.42, 20.656], [0.551, 5.699, 21.082], [2.161, 9.227, 24.763], [0.873, 0.83, 19.23], [3.305, 7.477, 24.34], [7.082, 0.476, 22.937], [4.553, 3.984, 22.753], [1.832, 0.477, 22.95], [5.614, 9.195, 21.066], [0.72, 2.226, 23.232], [7.605, 2.57, 17.366], [4.441, 6.983, 16.94], [3.222, 5.737, 20.787], [9.852, 9.223, 24.703], [8.556, 7.473, 24.329], [9.741, 4.035, 20.673], [7.409, 2.224, 24.752], [4.46, 0.319, 20.695], [4.321, 7.508, 20.46], [0.719, 9.226, 23.231], [7.032, 3.897, 16.056], [7.083, 3.977, 22.938], [9.431, 7.194, 16.797], [3.289, 4.119, 18.792], [5.601, 2.204, 21.024], [7.079, 7.474, 22.945], [3.305, 3.976, 24.339], [9.851, 5.724, 24.7], [8.556, 3.974, 24.328], [0.46, 9.269, 21.085], [8.835, 4.975, 18.584], [4.602, 5.727, 24.714], [0.858, 5.292, 17.297], [2.159, 5.727, 24.759], [4.441, 4.04, 20.552], [0.491, 7.245, 19.149], [8.311, 2.77, 20.423], [4.604, 9.229, 24.709], [5.965, 5.724, 23.236], [3.048, 2.769, 15.284], [1.827, 2.268, 19.242], [7.258, 6.823, 13.185], [5.993, 4.092, 19.202], [5.721, 5.772, 21.089], [1.62, 8.684, 15.083], [3.6, 0.98, 13.228], [8.132, 7.531, 19.139], [5.41, 10.216, 17.402], [0.626, 9.358, 16.203], [7.252, 3.324, 14.197], [3.576, 5.168, 16.455], [6.962, 9.411, 17.539], [3.07, 7.082, 18.611], [9.711, 5.594, 17.152], [8.13, 9.307, 18.993], [4.144, 9.138, 17.543], [3.538, 3.529, 16.829], [0.281, 2.21, 21.212], [1.632, 9.085, 18.358], [5.291, 0.804, 18.802], [5.516, 7.068, 18.841], [5.259, 0.493, 15.954], [2.545, 7.506, 15.926], [8.796, 4.916, 15.817], [7.634, 7.346, 15.264]]}, "structure_after_r2SCAN": {"cell_angstrom": [10.5, 10.5, 30.0], "elements": "Si Si O O Si O Si O Si Si O O O O O O Si O O Si O O Si O O O O O Si O O O O Si O O Si Si O O Si O Si Si O O Si Si O O O O O O Si O O O O O O O Si O O Si O Si Si O O Si O O O Hf Hf O Hf Hf O Hf Hf O O O O O O Hf O O O O O O O O O Hf Hf O O O Hf Hf O O O Hf O O O O Hf O Hf O O Hf Hf O Hf Hf Hf Hf O O O O O Hf O Hf O O O O O Hf O O O Hf O V O O O V O O V O O O O O V V O V O La O O O O O La", "tags": "10101111000111100010000110110000000110011110001110101001110001100001000111221222111212212211122122212112111212222121112212112121112222112121112211111111111111111111111111", "positions_angstrom": [[2.844, 2.244, 13.678], [3.743, 7.962, 6.276], [0.543, 8.343, 13.474], [6.683, 7.696, 8.171], [8.116, 3.207, 12.721], [1.277, 7.783, 9.626], [6.527, 0.994, 12.062], [2.726, 5.627, 9.34], [7.82, 4.75, 7.329], [2.595, 2.684, 7.606], [5.491, 1.182, 6.442], [1.752, 9.983, 11.769], [5.39, 4.994, 12.582], [7.92, 1.79, 11.911], [6.206, -0.001, 10.803], [7.615, 5.301, 8.848], [2.109, 6.927, 8.586], [10.08, 1.79, 8.442], [6.359, 6.558, 10.663], [6.416, 6.373, 9.056], [4.412, 10.348, 8.404], [3.906, 3.559, 7.925], [4.159, 0.345, 6.868], [6.419, 0.074, 13.382], [4.189, 9.103, 12.289], [9.396, 4.462, 7.166], [0.83, 3.526, 19.146], [3.815, 0.726, 10.584], [6.806, 7.455, 6.559], [1.114, 6.364, 7.454], [6.284, 1.548, 8.939], [2.072, 2.208, 9.042], [2.573, 7.153, 5.424], [4.028, 4.717, 9.046], [5.128, 5.672, 8.393], [0.387, 1.818, 10.962], [0.04, 8.809, 9.449], [6.64, 1.864, 7.374], [7.368, 5.939, 6.304], [3.3, 3.456, 12.719], [0.033, 1.747, 12.542], [9.696, 3.05, 13.01], [0.295, 9.425, 12.279], [9.496, 8.738, 6.631], [3.752, 9.564, 5.976], [1.523, 3.654, 6.932], [3.303, 10.376, 11.861], [0.742, 1.364, 9.464], [4.481, 3.976, 10.383], [0.493, 5.216, 5.236], [5.54, 2.311, 12.055], [6.892, 3.44, 7.096], [1.319, 1.901, 13.484], [9.544, 8.254, 8.192], [1.056, 6.641, 5.862], [7.802, 4.527, 11.835], [9.953, 8.868, 10.979], [0.762, 10.251, 9.203], [3.296, 7.754, 7.84], [2.926, 1.389, 6.715], [8.011, 1.134, 6.976], [10.002, 0.229, 12.855], [4.695, 3.68, 11.94], [10.473, 7.84, 5.679], [5.292, 7.533, 5.944], [9.605, 1.288, 6.948], [10.063, 10.273, 6.566], [5.184, 0.545, 9.657], [0.107, 3.94, 6.228], [7.954, 8.522, 6.089], [10.096, 2.412, 5.84], [6.738, 5.762, 12.044], [3.095, 1.879, 20.261], [8.507, 8.968, 20.609], [1.815, 3.778, 22.761], [8.535, 0.277, 24.143], [7.058, 5.648, 19.257], [4.534, 7.283, 22.567], [3.288, 0.279, 24.152], [5.949, 2.029, 23.042], [8.026, 0.371, 19.381], [1.807, 5.439, 19.139], [4.85, 9.579, 14.1], [9.786, 3.781, 22.556], [3.227, 9.126, 20.076], [9.785, 0.28, 22.56], [4.584, 2.032, 24.519], [2.872, 9.598, 14.654], [4.534, 0.283, 22.564], [0.702, 5.529, 23.042], [2.541, 1.923, 17.581], [5.363, 8.026, 15.316], [8.451, 5.577, 20.754], [9.783, 7.28, 22.557], [1.814, 7.281, 22.762], [9.688, 9.364, 18.287], [9.832, 2.032, 24.517], [7.392, 9.03, 24.566], [7.392, 5.525, 24.571], [6.93, 2.051, 19.002], [5.949, 9.029, 23.044], [6.366, 5.693, 16.525], [5.192, 3.047, 16.66], [2.142, 2.029, 24.578], [9.674, 7.237, 20.467], [9.854, 0.19, 20.475], [0.544, 5.506, 20.907], [2.143, 9.03, 24.577], [0.882, 0.588, 19.044], [3.287, 7.279, 24.154], [7.064, 0.279, 22.751], [4.534, 3.786, 22.567], [1.814, 0.279, 22.764], [5.616, 9.013, 20.893], [0.701, 2.029, 23.046], [7.692, 2.427, 17.231], [4.475, 6.854, 16.841], [3.22, 5.528, 20.66], [9.833, 9.025, 24.517], [8.538, 7.276, 24.143], [9.74, 3.85, 20.484], [7.391, 2.027, 24.566], [4.459, 0.128, 20.516], [4.313, 7.329, 20.319], [0.7, 9.028, 23.045], [7.116, 3.788, 15.978], [7.064, 3.779, 22.752], [9.679, 7.08, 16.553], [3.374, 4.005, 18.601], [5.598, 2.01, 20.844], [7.061, 7.277, 22.759], [3.287, 3.779, 24.153], [9.833, 5.526, 24.514], [8.537, 3.776, 24.142], [0.462, 9.036, 20.892], [8.912, 4.849, 18.382], [4.584, 5.53, 24.528], [0.964, 5.038, 17.113], [2.141, 5.53, 24.573], [4.476, 3.862, 20.376], [0.469, 6.981, 18.937], [8.237, 2.697, 20.265], [4.586, 9.032, 24.523], [5.947, 5.527, 23.05], [3.087, 2.659, 15.211], [1.806, 2.038, 19.075], [7.272, 6.772, 13.163], [6.015, 3.904, 19.022], [5.732, 5.587, 20.89], [1.586, 8.593, 14.992], [3.638, 0.883, 13.178], [8.151, 7.361, 18.895], [5.41, 10.043, 17.214], [0.714, 9.483, 16.06], [7.264, 3.234, 14.113], [3.668, 5.076, 16.261], [6.997, 9.266, 17.33], [3.098, 6.894, 18.508], [9.847, 5.466, 16.984], [8.158, 9.133, 18.775], [4.136, 8.99, 17.429], [3.603, 3.447, 16.717], [0.259, 2.005, 21.008], [1.639, 8.84, 18.173], [5.324, 0.611, 18.624], [5.532, 6.952, 18.705], [5.197, 0.363, 15.801], [2.418, 7.446, 15.977], [8.866, 4.821, 15.677], [7.722, 7.262, 15.235]]}, "run_times": ["melt and quench of 2 cells with the learned potential PET-MAD, 64 runs (170 atoms): 3,049 to 9,246 s each on 4 vCPUs (AMD EPYC).", "r²SCAN relaxation, 128 runs (170 atoms): 120 to 1,245 s each on 16 vCPUs (AMD EPYC, Intel Xeon).", "HSE06 single point, 4 runs (170 atoms): 857 to 1,393 s each on 16 vCPUs (AMD EPYC, Intel Xeon)."]}